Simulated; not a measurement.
{"formula": "Y6NbO12", "space_group": "R-3", "property": "effective masses", "method": {"name": "r²SCAN without spin–orbit coupling or phonons, as the bare bands' conductivity masses, averaged over each edge's carriers at 300 K", "program": "The DFT code and BoltzTraP2 26.3.1"}, "notes": ["A carrier's mass is the harmonic mean over directions.", "The distance to the next band is the least at one k-point, among the states within 0.1 eV of the edge.", "The masses are averaged over magnetic domains.", "The moments are held in their order, which a real crystal may have lost at 300 K. Another order, even of nearly the same energy, can halve or double a heavy mass.", "The remaining notes are on the crystal's structure and ground state.", "Where the moments lie on non-metals, the gap in r²SCAN can be far narrower than a hybrid functional's.", "r²SCAN can choose the wrong magnetic order, or give one to a crystal that really has none."], "caution": "Some of these results are doubtful; see the notes after them.", "structure": {"cell": {"a": 9.787, "c": 9.3}, "sites": [["Y", "18f", 0.0515, 0.2609, 0.6499], ["Nb", "3a", 0, 0, 0], ["O", "18f", 0.0402, 0.2255, 0.3996], ["O", "18f", 0.0405, 0.1925, 0.8894]], "relaxed_in": "r²SCAN", "starting_structure": "a calculated one from the Alexandria database"}, "values": {"electron_mass_mₑ": 6.6, "electron_masses_by_direction_mₑ": {"in the ab plane": 5.9, "along c": 8.5}, "electron_density_of_states_mass_mₑ": 5.9, "effective_density_of_conduction_states_at_300_K_per_cm3": 3.6e+20, "distance_to_the_next_conduction_band_of_its_spin_eV": 3.34, "hole_mass_mₑ": 7.7, "hole_masses_by_direction_mₑ": {"in the ab plane": 8.0, "along c": 7.2}, "hole_density_of_states_mass_mₑ": 9.1, "effective_density_of_valence_states_at_300_K_per_cm3": 6.8e+20, "distance_to_the_next_valence_band_of_its_spin_eV": 0.0}, "ground_state": {"method": "r²SCAN", "program": "dft", "energy_above_hull_meV_per_atom": 25, "magnetic_order": "antiferromagnetic"}, "notes_on_the_results": {"notes": ["The gap of these bands, 0.65 eV, is well under HSE06's, 1.72, so their edges may be other states than the real ones, or have other shapes.", "The magnetic cell is twice as large as the crystal's primitive cell. That folds the bands, so the next band can be the same one, brought from another wavevector.", "The remaining notes are on the crystal's structure and ground state.", "In its magnetic order, a distortion strains the crystal by up to 2.1% and shifts atoms by up to 0.09 Å, which is averaged out in the structure that is given."], "on_the_method": {"known_error": "We have no test on magnets or on bands as narrow as its electrons' and holes', whose masses depend strongly on the functional, and whose real carriers often hop as small polarons."}}, "run_times": {"this_property": ["r²SCAN single point with band energies, 8 runs (38 atoms, 216 k-points, spin-polarised): from 97 s (bands at 71 k-points) to 5.9 min (bands at 295 k-points) on 16 vCPUs, summing to 23 min.", "BoltzTraP2, band interpolation and Boltzmann transport (38 atoms, 22 bands, 441 irreducible k-points): 12 s on 4 vCPUs (AMD EPYC).", "Together these used 6.3 vCPU-hours."]}}